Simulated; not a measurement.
{"formula": "Sn3Ir2S3", "space_group": "R-3", "property": "Mössbauer parameters", "of": {"nucleus": "193Ir"}, "method": {"name": "r²SCAN", "program": "dft", "known_error": "These runs use's own PAW data, which differ from the ground state's."}, "notes": ["Spin–orbit coupling is left out, which can move the gradients at and beside Sn and Ir. In our tests it moved some heavy elements' by next to nothing, and Bi's in Bi₂Se₃ by over half.", "Where the asymmetry is near 1, the signs and Vzz's axis say little."], "structure": {"cell": {"a": 12.376, "c": 15.187}, "sites": [["Sn", "18f", 0.0163, 0.1768, 0.3395], ["Sn", "18f", 0.0587, 0.6008, 0.6031], ["Ir", "6c", 0, 0, 0.2416], ["Ir", "18f", 0, 0.4983, 0.2414], ["S", "18f", 0.0178, 0.1819, 0.8348], ["S", "18f", 0.0517, 0.6002, 0.1002]], "relaxed_in": "r²SCAN", "starting_structure": "a calculated one from the Alexandria database"}, "values": {"sites": {"Ir1": {"isomer_shift_mm_per_s": -0.75, "quadrupole_splitting_mm_per_s": -0.32, "Vzz_1e21_V_per_m2": -2.05, "asymmetry": 0, "Vzz_axis": "along c"}, "Ir2": {"isomer_shift_mm_per_s": -0.75, "quadrupole_splitting_mm_per_s": 0.87, "Vzz_1e21_V_per_m2": 5.0, "asymmetry": 0.92, "Vzz_axis": "at 72° to its shortest bond (to S)"}}, "mean_isomer_shift_mm_per_s": -0.75}, "ground_state": {"method": "r²SCAN", "program": "dft", "energy_above_hull_meV_per_atom": 0, "magnetic_order": "none"}, "notes_on_the_results": {"notes": ["The parameters are for atoms at rest. Velocities are for the γ ray of 73 keV. The splitting has the sign of eQVzz, for the ground level's tabulated quadrupole moment Q of +751 mb (Stone, IAEA, INDC(NDS)-0833, 2021). A site's number counts its element's sites in the structure's order.", "By Löwdin's projections in the DFT code, Ir1's d orbitals hold 8.10 electrons, and dxy + dx²−y² − (dxz + dyz)/2 − dz² is −0.08, with z along the axis of Vzz; Ir2's d orbitals hold 8.09 electrons, and dxy + dx²−y² − (dxz + dyz)/2 − dz² is +0.06, with z along the axis of Vzz. These counts move charge from anions to cations, so they compare only between sites with like neighbours, and to about 0.03 electron. A positive imbalance makes Vzz more positive, but uneven p orbitals, which aren't counted, often outweigh it.", "The isomer shift is against Ir metal, from the density at the nucleus by a straight line that is fitted to the measured shifts of 7 sites. So few sites make the known error itself unsure, and five of them are complex ions, which we calculated in salts of our own choice.", "The remaining notes are on the crystal's structure and ground state.", "At its size, the gap in r²SCAN is typically 20 to 40% too narrow, by our tests, and can be under half the real one."]}, "run_times": {"this_property": ["r²SCAN single point with electric field gradients (32 atoms, 54 k-points): 46 s on 4 vCPUs (Intel Xeon).", "r²SCAN single point (32 atoms, 54 k-points): 19 s on 16 vCPUs (AMD EPYC).", "Together these used 8.1 vCPU-minutes."]}}